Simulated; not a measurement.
{"property": "XPS core-level shifts at a defect", "host": "crystalline InGaZnO₄, with Ga and Zn ordered in rows", "formula": "InGaZnO4", "space_group": "P2/m", "defect": "Hf on a site of In next to Zn on a site of Ga", "symbol": "Hf_In–Zn_Ga(0)", "charge": 0, "series": ["Core-level shifts of Hf in crystalline InGaZnO₄, with Ga and Zn ordered in rows", "Core-level shifts of the host's atoms around a guest on a site of In next to Zn on a site of Ga in crystalline InGaZnO₄, with Ga and Zn ordered in rows"], "method": "Every value is calculated by DFT, and not measured, in the plane-wave PAW program VASP 6.6.1. The cell has 168 sites, on a lattice from r²SCAN in our DFT code, with one mean-value k-point, a cutoff of 410 eV, a finer grid for the density than usual and the PAW files Ga_d_GW, Hf_sv_GW, In_d, O and Zn. The start is the lowest state of this charge in an earlier search of many sites, shapes and spins, in r²SCAN and HSE06. Its relaxation is in the meta-GGA r²SCAN, as a closed shell. That state's bonds, charges and core levels are used to choose at most three atoms, within 5.5 Å of the defect. On that structure, r²SCAN, the screened hybrid HSE06 and the GGA PBEsol give each one's binding energy as the difference of two total energies (ΔSCF), without and with a whole core hole. Its electron leaves the cell, the valence electrons relax, and the atoms and the other core electrons are held. The hole has no spin, and there is no spin–orbit coupling. Such an energy holds a constant of the PAW file, so only its shift is given, from a reference in the same supercell. Our own code aligns each cell with the perfect one by its far atoms' core levels, and takes out the potential of a charged defect's images, as Kumagai and Oba's point charges (Phys. Rev. B 89, 195205) in the crystal's calculated static permittivity. Bader charges are from critic2, with the smooth valence density summed in the whole density's basins, so they can differ from all-electron ones. The warm-ups start from neutral atoms' density, which in a charged cell draws a harmless warning from VASP's mixer (BRMIX).", "definitions": "A positive shift is to a higher binding energy. It's that between two peaks of one sample, with one Fermi level, in the limit of few defects. A defect that moves the Fermi level also moves all the peaks together, which isn't counted. A charged defect's own potential is counted, with no screening by free carriers or by a nearby defect of the other sign. The initial-state part is from the Kohn–Sham core level in the ground state, and the screening part is the rest, which is negative where the electrons screen the hole better than at the reference. The final state is the one that an SCF with a closed shell reached, and there are no satellites, widths or intensities. Few atoms lie beside a dilute defect, so a shift doesn't show that its peak could be seen. A small v is a vacancy.", "lab_check": "This method missed its lab check, whose mark was a mean miss of 25%. On 36 shifts of a host's atom with one or two known bonds changed, r²SCAN's mean miss was 0.63 eV, or 56% of the measured shifts' mean size (59% in HSE06 and 52% in PBEsol). Of the 34 that were measured at 0.3 eV or more, it gave 33 the right sign and 1 almost no shift, but it gave the smaller shift of Si–H in silicon the wrong sign. All are lines of O, C, Si, Ge or As, so no metal's line was checked, and none was measured at a lone defect in a bulk crystal. They are of the same bond at a surface, at an interface or in a film, where its strain, screening and charge differ. Our shift was too large in 13 of the 14 where our defect was charged (mostly O–H), and too small in 15 of the 22 where it was neutral. On 6 shifts between two forms of a guest, mostly in heavily doped or implanted samples, r²SCAN's mean miss was 2.55 eV (89%), with every sign right. Most of that miss is from two shifts in SiO₂ between forms of opposite charge, which it made about 2.5 times too large.", "known_error": "In our tests in r²SCAN, a cell about twice as large moved 35 shifts at 16 charged defects by a mean 0.02 eV (1.5% of their mean size) and at most 0.08, and 12 shifts at 6 neutral ones by a mean 0.04 eV (6%) and at most 0.15, at a deep defect in silicon. A cutoff of 600 eV with harder PAW files for the light elements moved 20 shifts by a mean 0.01 eV (0.7%). Like atoms' core levels in the perfect cells differ by up to 0.04 eV, and mostly by under 0.01, so a shift of under 0.1 eV means little. Searching 61 defects again, with three times the random moves, found a lower state at 7 of their 183 stable charges (4%).", "notes": ["In our tests on a few gas molecules, this PAW file for Hf, with its frozen core, made Hf 4f shifts from the HfO₂ molecule's line about 0.3 eV (19%) larger than all-electron ΔSCF's in PySCF."], "lines": [{"line": "Hf 4f", "atom": "Hf1", "which": "the defect's own Hf", "neighbours_in_r²SCAN": "7 O at 2.07 to 2.35 Å", "Bader_charge_in_r²SCAN_e": 2.65, "against": "the line of Hf_Ga(+1) in the same crystal", "shift_eV": {"r²SCAN": -0.08, "HSE06": -0.12, "PBEsol": -0.08}, "agreement_between_methods": "The three methods don't settle the sign, as at least one is within 0.1 eV of zero. They span 0.04 eV.", "parts_in_r²SCAN_eV": {"initial_state": 0.0, "screening": -0.08}, "alignment_and_images_included_in_r²SCAN_eV": -0.39, "reference_sites_in_r²SCAN": [{"neighbours": "5 O at 1.95 to 2.18 Å", "Bader_charge_e": 2.54}]}, {"line": "Zn 2p", "atom": "Zn2", "which": "part of the defect itself, on no site of Zn's own or sharing one", "neighbours_in_r²SCAN": "5 O at 1.99 to 2.15 Å", "Bader_charge_in_r²SCAN_e": 1.34, "against": "the line of Zn in the perfect crystal", "shift_eV": {"r²SCAN": -0.27, "HSE06": -0.29, "PBEsol": -0.26}, "agreement_between_methods": "The three methods agree on the sign. They span 0.03 eV, or 11% of their mean size.", "parts_in_r²SCAN_eV": {"initial_state": -0.3, "screening": 0.03}, "alignment_and_images_included_in_r²SCAN_eV": -0.05, "reference_sites_in_r²SCAN": [{"neighbours": "5 O at 1.97 to 2.34 Å", "Bader_charge_e": 1.33}]}, {"line": "O 1s", "atom": "O5", "which": "the O whose bonds the defect changes most, or one of several such, which is on or near a site of its own, 2.0 Å from the nearest part of the defect", "neighbours_in_r²SCAN": "3 Zn at 1.96 to 2.00 Å and 1 Hf at 2.22 Å", "Bader_charge_in_r²SCAN_e": -1.31, "against": "the line of O on the same kind of site in the perfect crystal", "shift_eV": {"r²SCAN": -0.46, "HSE06": -0.47, "PBEsol": -0.42}, "shift_from_the_mean_line_of_all_its_sites_eV": {"r²SCAN": -0.38, "HSE06": -0.41, "PBEsol": -0.33}, "agreement_between_methods": "The three methods agree on the sign. They span 0.05 eV, or 11% of their mean size.", "parts_in_r²SCAN_eV": {"initial_state": -0.39, "screening": -0.07}, "alignment_and_images_included_in_r²SCAN_eV": -0.05, "reference_sites_in_r²SCAN": [{"is_this_atom's": true, "share": 0.25, "neighbours": "2 Ga at 1.88 to 2.15 Å and 2 Zn at 1.97 to 1.98 Å", "Bader_charge_e": -1.3, "shift_from_the_mean_eV": 0.07}, {"share": 0.25, "neighbours": "2 Ga at 1.89 to 1.90 Å and 2 Zn at 1.99 to 2.34 Å", "Bader_charge_e": -1.3, "shift_from_the_mean_eV": 0.27}, {"share": 0.25, "neighbours": "1 Zn at 1.98 Å and 3 In at 2.15 to 2.17 Å", "Bader_charge_e": -1.28, "shift_from_the_mean_eV": -0.24}, {"share": 0.25, "neighbours": "1 Ga at 1.94 Å and 3 In at 2.21 to 2.23 Å", "Bader_charge_e": -1.3, "shift_from_the_mean_eV": -0.1}]}], "structure_in_r²SCAN": {"shape": "One Hf lies 0.44 Å from a 6-fold site of In, with 7 O at 2.07 to 2.35 Å. One Zn lies on a 5-fold site of Ga, with 5 O at 1.99 to 2.15 Å. Those two atoms are 3.28 Å apart. The site of In that holds Hf is of kind 1 of 2, which has 6 O at 2.17 to 2.23 Å in the perfect crystal.", "largest_force_eV_per_Å": 0.03, "triplet_above_the_closed_shell_at_this_structure_and_k_point_eV": 2.6, "nearest_and_most_shifted_atoms": {"columns": "atom, x, y and z (Å from the defect's middle), Bader charge (e), and initial-state shift (eV; Hf 4f, O 1s and Zn 2p) from its own site in the perfect crystal, or for one of the defect's own atoms from its reference", "rows": ["Hf1 0.836 0.481 1.326 +2.65 +0.00", "Zn2 -0.836 -0.481 -1.326 +1.34 -0.30", "O3 -0.769 -2.448 -1.586 -1.29 -0.45", "O4 -2.504 0.564 -1.586 -1.29 -0.45", "O5 0.854 0.490 -0.894 -1.31 -0.39", "O6 -0.887 -0.511 0.746 -1.30 -0.36", "O7 0.895 2.494 0.780 -1.30 -0.14", "O8 2.610 -0.476 0.783 -1.31 -0.14", "O9 -0.683 -0.393 -3.473 -1.30 -0.01", "O10 0.855 -1.279 2.671 -1.31 -0.13", "O11 -0.682 1.384 2.667 -1.31 -0.11", "O12 2.418 1.396 2.797 -1.33 -0.08", "Zn13 -2.462 0.478 -3.787 +1.34 -0.14", "Zn14 -0.822 -2.367 -3.790 +1.34 -0.14", "Zn15 0.867 2.414 -1.262 +1.33 -0.06", "Zn16 2.528 -0.461 -1.264 +1.33 -0.05", "O17 0.804 2.290 -3.478 -1.30 +0.40", "O18 2.387 -0.449 -3.481 -1.30 +0.40", "O19 0.865 0.496 -5.830 -1.31 +0.24"]}, "references": {"Hf_Ga(+1)": "One Hf lies on a 5-fold site of Ga, with 5 O at 1.95 to 2.18 Å."}, "primitive_cell_Å": ["6.6346 0.0248 0.0275", "-1.6479 2.8543 0.0000", "1.6985 0.9806 8.6074"], "supercell_matrix": [[-2, -3, 1], [0, 3, -1], [-1, -3, -1]], "nearest_image_Å": 13.2}, "run_times": ["r²SCAN relaxation in VASP, with core levels and a triplet's single point, 2 runs (168 atoms): 1,854 to 2,737 s each on 16 vCPUs (AMD EPYC).", "r²SCAN relaxation of the perfect cell in VASP, with core levels (168 atoms): 1,183 s on 16 vCPUs (AMD EPYC).", "r²SCAN single point in VASP, and its Bader charges in critic2, 3 runs (168 atoms): 544 to 821 s each on 16 vCPUs (AMD EPYC).", "r²SCAN single points without a core hole and with each, in VASP, from a semilocal warm-up, 4 runs (168 atoms): 1,094 to 3,319 s each on 16 vCPUs (AMD EPYC).", "HSE06 single point without a core hole, in VASP, from a semilocal warm-up, 3 runs (168 atoms): 2,836 to 4,683 s each on 16 vCPUs (AMD EPYC).", "HSE06 single point with a core hole, in VASP, from a semilocal warm-up, 9 runs (168 atoms): 2,747 to 4,161 s each on 16 vCPUs (AMD EPYC, Intel Xeon).", "PBEsol single points without a core hole and with each, in VASP, from a semilocal warm-up, 4 runs (168 atoms): 739 to 3,202 s each on 16 vCPUs (AMD EPYC, Intel Xeon).", "PBEsol single point without a core hole, in VASP, from a semilocal warm-up (168 atoms): 293 s on 16 vCPUs (AMD EPYC)."]}